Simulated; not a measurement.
{"formula": "NbV4W5", "space_group": "P4/mmm", "property": "optical response and colour of a metal", "method": {"name": "r²SCAN", "program": "dft", "known_error": "In our tests on 21 metals, its reflectance near 633 nm missed the measured one by 4 percentage points in the median, but by 19 to 28 in copper, TiN and AuAl₂, and in an earlier test by 38 in VN."}, "notes": ["The spectrum is that of independent particles, without local fields or spin–orbit coupling. The free electrons' damping isn't calculated, but taken as 0.1 eV. The transitions between bands are smeared by 0.1 eV, and their lifetimes, which would smooth peaks and dips, are left out.", "A reflectance is a flat surface's at normal incidence, and the colour is that of its mirror reflection in daylight. They and ε are means over polarisations. The film is free-standing and has that mean ε, and the sunlight is AM1.5G. The sphere is far smaller than the wavelength, and a value for a range is a mean over photon energy.", "The lowest plasmon is taken as the first energy at which ε₁ rises through zero with an ε₂ under 2, or under 5 if that zero is sharp."], "structure": {"cell": {"a": 3.102, "c": 15.493}, "sites": [["Nb", "1a", 0, 0, 0], ["V", "2g", 0, 0, 0.2052], ["V", "2g", 0, 0, 0.402], ["W", "1d", 0.5, 0.5, 0.5], ["W", "2h", 0.5, 0.5, 0.1083], ["W", "2h", 0.5, 0.5, 0.3043]], "relaxed_in": "r²SCAN", "starting_structure": "a calculated one from the Alexandria database"}, "values": {"unscreened_plasma_energy_of_free_electrons_eV": 7.04, "least_unscreened_plasma_energy_over_polarisations_eV": 6.09, "polarisation_of_plasmon_and_onset": "across c", "lowest_plasmon_eV": null, "interband_onset_eV": null, "reflectance_percent": {"450 nm": 55, "550 nm": 56, "633 nm": 58, "650 nm": 58}, "permittivity_at_633_nm": {"ε1": -1.2, "ε2": 25}, "interband_ε2": {"0.5 eV": 46, "0.75 eV": 29, "1 eV": 27, "1.25 eV": 26, "1.5 eV": 26, "2 eV": 24, "3 eV": 20, "5 eV": 23}, "plasmonic_quality_−ε1/ε2_at_633_nm": 0.05, "colour_CIELAB": {"L*": 80, "a*": 0, "b*": 1, "C*": 1}, "sunlight_absorbed_by_an_opaque_piece_percent": 35, "daylight_through_a_10_nm_film_percent": 18, "width_of_hyperbolic_range_eV": 0.0, "absorption_of_a_small_sphere_in_water_um2_per_um3": {"400 to 700 nm": 11, "700 to 1350 nm": 4.5}, "mean_interband_ε2_from_800_to_2500_nm": 29}, "ground_state": {"method": "r²SCAN", "program": "dft", "energy_above_hull_meV_per_atom": 43, "magnetic_order": "none"}, "notes_on_the_results": {"notes": ["The free electrons' plasma energy is 7.04 eV (7.5 across c and 6.1 along c). The plasmon is given for light polarised across c, where the crystal conducts best. That polarisation's ε₁ first rises through zero at 2.09 eV, but with an ε₂ of 24 that is too damped to count as a plasmon. That polarisation has no plasmon up to 24 eV.", "Up to 8 eV, the mean ε₂ of the transitions between bands has a local peak of 24 at 4.9 eV. For light polarised across c, the ε₂ of the transitions between bands is already over 1 at 0.3 eV, the lowest energy that is looked at, so no onset is given.", "The absorption of a small sphere of it in water has no strong, clear peak between 0.5 and 5 eV, but rises to 23 μm² per μm³ by 5 eV. The sphere's plasmon needs ε₁ near −3.5 and a small ε₂.", "From 2.10 eV to 2.67 eV, ε₁ is negative for one polarisation and positive for another, and that is the widest of several such stretches. But to count as hyperbolic it has to be larger in size than ε₂ in both, and no such range is 0.05 eV wide. Within that stretch it comes nearest at 2.18 eV, where ε is 0.51 + 24i across c and −0.48 + 24i along c."]}, "run_times": {"this_property": ["r²SCAN single point with independent-particle optics (10 atoms, 392 k-points, 166 bands, k·p interpolation between the k-points): 2.5 min on 4 vCPUs (AMD EPYC)."]}}